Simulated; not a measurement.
{"step": "Rh(CH2CHCH2)(CO)2* → Rh(CH2CHCH)(CO)2* + H*", "covered_by": "C2H5*, 4 in the cell, or 4.0 a nm²", "face": "RhAl(110)", "about": "Part of a network of reactions for the thermal atomic layer deposition of RhAl on itself. The slab was cut from the crystal at rev-vdW-DF2's lattice (a = 2.990 Å), and is 6.4 Å thick, with its lowest 50% of atoms held and Al and Rh outermost. In rev-vdW-DF2 it had the lowest surface energy of 8 endings of 5 low-index faces that aren't polar, each in its smallest cell, at chemical potentials midway between those of the film's equilibria with its two neighbouring solids. In rev-vdW-DF2's tests of this slab with Cl, CO and an adatom, a finer k-mesh than the energies' moved an energy of adsorption by up to 0.04 eV (2.3%), a wider cell (where the site was the same) by 0.009 eV (0.5%), and more held layers by 0.06 eV (3.7%), where the percentages are of those energies' mean size.", "method": "Plane-wave PAW DFT in our DFT code. rev-vdW-DF2 made the structures and vibrations, from starts that learned potentials proposed, and r²SCAN+rVV10, optB88-vdW and RPBE are single points on those structures. optB88-vdW is close kin to rev-vdW-DF2, so their agreement shows little. RPBE has no dispersion, so it binds large fragments too weakly, to the slab and to each other. A star marks what is adsorbed. Energies are electronic, with no zero-point energy unless they say so. PET-MAD ran with D3 dispersion. The slab is Al32Rh32, with its lowest 32 atoms held, in a cell of 1.01 nm² by 25 Å, with a dipole correction. Its k-mesh is 2×2 shifted for structures and 3×3 for energies, which are extrapolated from a Gaussian smearing of 0.2 eV. Each energy had a search for lower electronic states. rev-vdW-DF2's also tested for a magnet, and the other methods have spin only where it found one. In a bond or a structure the slab's atoms are marked (s) and the layer's (l), and z is from the slab's highest atom under the layer alone. Atoms count as bonded within 1.22 times the sum of their covalent radii plus 0.1 Å, and hollows of different stacking aren't told apart. Wavenumbers are with the slab held still, so by the reduced mass the stretch of a bond to one of its atoms is too low, by up to about half where that atom is much the lighter. The layer is held still too, so the stretch of a heavy atom's bond to one of its light atoms can be several times too low. The layer's copies are spectators, and whatever the equation names is added to them. Every structure has that same count, which stay whole on the slab but are arranged anew, and its energy is taken against the layer alone, as its own search arranged it, which needn't be the lowest way. What is added can squeeze the spectators into the rest of a small cell, which can cost more than on a wide face at this coverage. Only a metal atom that is added, bare or in a complex, may bond to spectators, and not if one of its ligands is their like. Any other bond to one counts as another species, and so as another step. Whether such a layer would form, or last at a process's temperature, isn't tested here. Each reactant and product is at its lowest found, in a cell of its own with the whole layer. But Rh(CH2CHCH2)(CO)2* was sought by landing the free molecule, so a lower form may lie behind a barrier. A path may pass through such a form, and the values still count from the given one.", "the_layer_alone_in_rev-vdW-DF2": {"copies_by_their_bonds": {"C to 1 Rh": 4}}, "search": "The learned potential PET-MAD began 18 scans and 40 guesses with the bonds half made, tried tops in 64 further arrangements of the spectators, and refined the lowest. DFT tried 2 of its lowest paths, and a lower one may exist. Moves between sites, of the spectators too, are taken to be faster than the step.", "known_errors": ["Against 15 barriers of small molecules on Ru, Rh, Ir and NiAl, derived from measurements (three are those of functionals that match molecular beams, one of them RPBE), the mean absolute error was 0.41 eV (46% of the mean size) in rev-vdW-DF2, 0.50 (55%) in r²SCAN+rVV10, 0.35 (39%) in optB88-vdW and 0.16 (18%) in RPBE. On average rev-vdW-DF2 put the 7 from the gas 0.56 eV (77%) too low, the 5 splittings on the surface 0.29 eV (31%) too low and the 3 recombinations 0.28 eV (22%) too high. In rev-vdW-DF2, 29 differences between them of over 0.2 eV (0.87 on average) were 58% off, and 86% had the right sign. So rev-vdW-DF2 missed our pass mark (0.2 eV and 25%, with differences under 50% off and 85% right in sign). RPBE met it. Trends between faces are barely tested. No measured case had a halogen, a precursor or a large ligand, or was on Mo or a silicide.", "In all 26 whole reactions that were checked against tabulated enthalpies (of metal halides, carbonyls and RuO₄), all four methods put the way from the gaseous precursor to the film too far uphill, by a mean 1.6 to 1.9 eV a molecule (47% to 57% of the mean size). Their spread doesn't show this error, and how it's shared among the steps is unknown.", "That check is of clean faces. Among spectators only two values were checked, water's binding among O on Ru and CO's barrier to burning among O on Rh (with 0.44 of a layer, against the measured 0.5), and the mean absolute error was 0.18 eV (20% of the mean size) in rev-vdW-DF2, 0.33 (37%) in r²SCAN+rVV10, 0.18 (21%) in optB88-vdW and 0.27 (30%) in RPBE. These are too few for a pass.", "A lower arrangement may exist. A fragment that is no step's reactant has seldom had such a start.", "Of 161 random states and tops on covered faces, a search twice as long from another seed found one lower by over 0.1 eV for 29 (18%), by 1.12 eV at most, and only a higher one for 25. It found one for 1 of the 2 that had none.", "In 14 random cases with no spin in the narrower cells, VASP's r²SCAN+rVV10 gave the saddles' heights over their two ends within 0.008 eV of this program's on average (1.0% of their mean size), and 0.04 eV at worst."], "outcome": "The top is a saddle that was converged on DFT's forces, with a negative curvature along its mode. DFT relaxations from its two sides gave the structures before and after it. Those could stop at 0.05 eV/Å, so either may be a shelf and no true minimum.", "top_above_the_reactants_eV": {"covered": {"rev-vdW-DF2": 1.42, "r²SCAN+rVV10": 1.46, "optB88-vdW": 1.61, "RPBE": 1.83, "range": "0.41 eV, 26% of their mean size (0.19 eV without RPBE)"}, "clean": {"rev-vdW-DF2": 1.09, "r²SCAN+rVV10": 1.1, "optB88-vdW": 1.19, "RPBE": 1.35}}, "top_above_the_free_molecule_eV": {"covered": {"rev-vdW-DF2": -0.85, "r²SCAN+rVV10": -1.31, "optB88-vdW": -0.66, "RPBE": 2.02, "range": "3.33 eV, 275% of their mean size (0.65 eV without RPBE)", "signs": "differ, but only by RPBE's"}, "clean": {"rev-vdW-DF2": -1.87, "r²SCAN+rVV10": -2.23, "optB88-vdW": -1.7, "RPBE": -0.12}}, "rise_of_the_top_from_the_clean_face_eV": {"rev-vdW-DF2": 1.02, "r²SCAN+rVV10": 0.92, "optB88-vdW": 1.04, "RPBE": 2.14, "range": "1.22 eV, 95% of their mean size (0.12 eV without RPBE)", "signs": "agree"}, "entrance": "PET-MAD pressed the molecule through the layer onto the slab and lifted it off in several ways, and DFT relaxed only the highest point of the lowest one or two, with the height of its centre held and springs that keep its bonds from stretching far, which can raise it. A point whose layer then moved by over 0.8 Å is passed over, so the easiest way in may be lower. It lay 5.6 Å from the slab, and at 0.05 eV against the free molecule in rev-vdW-DF2. So no clear barrier over the gas was seen, but the potential may hide one further in. The layer moved by up to 0.8 Å in that relaxation, so a point further in may lie higher.", "rates": {"about": "By transition-state theory, at kT/h over the highest in free energy of the top and the two sides, with no tunnelling, diffusion or count of equivalent paths. Where two fragments meet, a constant is per site, and is to be multiplied by both coverages. The adsorbate's atoms vibrate harmonically on a rigid slab, with imaginary modes and those under 50 cm⁻¹ raised to that, which understates the entropy of what is loosely bound. They leave out the layer's own vibrations and the entropy of its arrangements. The products apart have no energy here, so no rise to them is counted.", "°C": [200, 300, 400], "forward": {"rev-vdW-DF2_zero_point_change_to_the_top_eV": -0.18, "rev-vdW-DF2_prefactor_over_the_top_at_300_°C_per_s": "5.1e+12", "log10_rate_constant_per_s": {"rev-vdW-DF2": [-0.5, 1.9, 3.5], "r²SCAN+rVV10": [-1.0, 1.5, 3.2], "optB88-vdW": [-2.6, 0.1, 2.1], "RPBE": [-4.9, -1.8, 0.4], "range": [4.4, 3.7, 3.1], "range_without_RPBE": [2.1, 1.8, 1.4]}}, "from_the_gas": {"about": "Of an ideal gas that is trapped at every collision, and then either leaves or takes this step, on 15 sites a nm². It assumes a free way to where the path begins, which may be a ready hole in the layer, so the real chance may be orders of magnitude lower.", "collisions_per_site_and_s_at_10_Pa": [5700.0, 5200.0, 4800.0], "log10_chance_per_collision_if_the_way_in_is_free": {"rev-vdW-DF2": [0.0, 0.0, -0.2], "r²SCAN+rVV10": [0.0, 0.0, 0.0], "optB88-vdW": [0.0, -0.5, -1.2], "RPBE": [-27.5, -23.8, -21.2], "range": [27.5, 23.8, 21.2], "range_without_RPBE": [0.0, 0.5, 1.2]}}}, "in_rev-vdW-DF2": {"apart": {"Rh(CH2CHCH2)(CO)2*": "Rh to 1 Al and 2 Rh; C to 1 Rh (×2)"}, "along_the_path": {"before": {"eV_against_the_top_on_the_structures_mesh": -1.01, "parting_C2–H3_Å": 1.09, "bonded": "Rh to 1 Al and 2 Rh; C to 1 Rh (×2)"}, "top": {"eV_against_the_top_on_the_structures_mesh": 0.0, "parting_C2–H3_Å": 1.7, "bonded": "Rh to 1 Al and 2 Rh; C to 1 Al and 1 Rh; H to 1 Rh; C to 1 Rh (×2)"}, "after": {"eV_against_the_top_on_the_structures_mesh": -0.46, "parting_C2–H3_Å": 2.5, "bonded": "Rh to 1 Al and 2 Rh; C to 1 Al and 1 Rh; H to 1 Al and 1 Rh; C to 1 Rh"}}, "at_the_top": {"bonds_to_the_slab_Å": {"Rh1–Al(s)": [2.38], "Rh1–Rh(s)": [2.73, 2.94], "C2–Rh(s)": [2.17], "C2–Al(s)": [2.39], "H3–Rh(s)": [1.62], "C10–Rh(s)": [2.22], "C12–Rh(s)": [2.02]}, "own_bonds_Å": {"Rh1–C2": 2.37, "Rh1–C5": 2.14, "C2–C5": 1.44, "Rh1–C7": 2.22, "C5–C7": 1.42, "Rh1–C10": 1.93, "C10–O11": 1.18, "Rh1–C12": 2.02, "C12–O13": 1.19}, "bader_charge_e": -1.17, "bader_charges_e": {"Rh1": -0.04, "C2": -0.42, "C5": -0.07, "C7": -0.12, "C10": 0.79, "O11": -1.12, "C12": 0.81, "O13": -1.11}, "work_function_eV": {"the_layer_alone": 4.43, "with_it": 4.59}, "wavenumbers_cm-1": "758i 77 108 117 130 136 161 184 214 241 261 298 314 361 368 419 438 448 467 483 537 590 694 821 877 922 953 1115 1180 1227 1359 1440 1759 1802 1883 2908 3047 3077 3134", "to_the_nearest_spectators_Å": ["H6–H(l) 1.91", "H4–H(l) 2.08", "O11–H(l) 2.18"], "structure_Å": "Rh1 0.00 0.00 2.03; C2 1.40 -1.90 1.79; H3 1.90 -3.51 1.53; H4 2.39 -1.46 2.00; C5 0.58 -1.83 2.97; H6 -0.27 -2.50 3.11; C7 0.81 -0.81 3.93; H8 1.81 -0.38 4.06; H9 0.16 -0.75 4.80; C10 -0.73 1.78 2.22; O11 -1.29 2.50 2.96; C12 -1.95 -0.51 2.06; O13 -2.60 -0.50 3.05; Al(s) 0.61 -0.74 -0.14; Rh(s) -0.39 1.80 0.02; Rh(s) -2.06 -0.69 0.05; Rh(s) 1.50 -3.15 0.01; H(l) -1.23 -3.75 2.04; H(l) 3.78 -0.13 2.79; H(l) -0.33 4.31 2.23"}}, "notes": ["In RPBE the reactant lies above the free molecule at this structure, so barriers and rates from that state mean little there."], "run_times": ["a search for a fragment's layers with the learned potential PET-MAD (148 atoms): 6,263 s on 16 vCPUs (AMD EPYC).", "anneals by molecular dynamics, and relaxations with a learned potential, and not DFT (92 atoms): 161 s on one shared H100.", "relaxations with a learned potential, and not DFT (92 atoms): 2 s on one shared H100.", "rev-vdW-DF2 relaxation of a slab in our DFT code, 5 runs (92 atoms): 83 to 203 s each on 16 vCPUs (AMD EPYC, Intel Xeon).", "rev-vdW-DF2 single point on a slab in our DFT code, with a search for lower electronic states, 3 runs (92 to 105 atoms): 28 to 661 s each on 16 vCPUs (Intel Xeon).", "a search for a fragment's poses with the learned potential PET-MAD (77 atoms): 790 s on 16 vCPUs (AMD EPYC).", "a search for a step's saddles with the learned potential PET-MAD, 2 runs (77 to 105 atoms): 624 to 2,373 s each on 16 vCPUs (AMD EPYC, Intel Xeon).", "a search for a fragment's poses among spectators with the learned potential PET-MAD (105 atoms): 1,103 s on 16 vCPUs (Intel Xeon).", "rev-vdW-DF2 search for a saddle and its ends in our DFT code, with the learned potential PET-MAD choosing the steps (105 atoms): 1,176 s on 16 vCPUs (Intel Xeon).", "r²SCAN+rVV10 single point on a slab in our DFT code, with a search for lower electronic states, 2 runs (92 to 105 atoms): 91 to 132 s each on 16 vCPUs (AMD EPYC).", "optB88-vdW single point on a slab in our DFT code, with a search for lower electronic states, 2 runs (92 to 105 atoms): 48 s each on 16 vCPUs (AMD EPYC, Intel Xeon).", "RPBE single point on a slab in our DFT code, with a search for lower electronic states, 2 runs (92 to 105 atoms): 42 to 50 s each on 16 vCPUs (AMD EPYC, Intel Xeon).", "rev-vdW-DF2 force constants of an adsorbate by finite differences in our DFT code, 3 runs (105 atoms): 306 to 572 s each on 16 vCPUs (AMD EPYC, Intel Xeon)."]}